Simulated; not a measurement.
{"film": "amorphous Nb₂O₅", "guest": "Cu", "charge": "+1", "method": "Plane-wave PAW DFT in our DFT code, at Γ, in fixed periodic cells with one added atom of the guest. Many starts were proposed by a learned potential, and r²SCAN found every structure here, with a cutoff of 330 eV, coarse grids and a held total spin. Energies are single points at those structures, with a free spin and the program's search for lower electronic states, in r²SCAN, r²SCAN+rVV10 and PBEsol at 570 eV, and in HSE06 and DD-PBE0 at 510 eV. (The cutoffs are smooth, and the program's warnings quote their upper ends, 10% higher.) Another method may prefer another site, spin or path than r²SCAN's. DD-PBE0 is PBE0 with 1/ε∞ of exact exchange, here 0.21. A full shell with a wide gap was tested for a magnetic state only in r²SCAN. There is no spin–orbit coupling, and no thermal or zero-point term. A cell's highest filled and lowest empty Kohn–Sham levels are given where they lie at the guest, shifted for its images, which can put them outside the gap.", "cells": "The film is modelled by 6 periodic cells, with no surface, which were chosen from 8 for a low energy and a wide gap. First the learned potential PET-MAD-S 1.6 quenched them from the melt at a median rate of about 60 K/ps, with springs to keep hot anions from pairing. r²SCAN, in an earlier build of our DFT code, then aged each by keeping whichever of over 100 local disturbances lowered it, and r²SCAN+rVV10 relaxed it to zero stress. This record uses 2 of them.", "check_against_measurements": "This film and charge haven't been checked. In the method's main check, which it missed, singly charged ions' barriers in SiO₂ and As₂Se₃ were about a quarter too low. Six looser comparisons were from 56% too low to 31% too high, and four disputed or doubtful measurements were missed by factors of 2 to 9.", "known_errors": "Cells' barriers scatter by a median 21% of their mean. A missed chain leaves a barrier too high, and a missed site too low. Searched twice as hard from another seed, 11 barriers under 2.8 eV moved by a mean of 7% (37% at worst). Higher ones are usually too high: 11 moved by a mean of 12% (39% at worst), mostly downwards. The RPA, at r²SCAN's structures, differed from 113 full shells' barriers by a mean of 4%, and VASP's r²SCAN from 14 barriers by 1%. In cells four times as large, 9 barriers at charge +1 moved by a mean of 1.4%, and 3 other saddles weren't found again. Real films have rarer and deeper traps, and other defects, than a few small cells do.", "film_alone": {"atoms_in_a_cell": {"Nb": 30, "O": 75}, "density_g_per_cm3": 4.68, "r²SCAN_permittivity_at_Γ_as_a_median_of_three_cells": {"static": 28.26, "optical": 4.8}, "gap_at_Γ_eV": {"r²SCAN": 3.12, "r²SCAN+rVV10": 3.12, "PBEsol": 2.72, "HSE06": 4.12, "DD-PBE0": 4.53}}, "definitions": "A cell's barrier is the highest top on the lowest chain of hops found that takes the guest from its lowest site to a site at least 10 Å away, and counts from the lowest site. The search, in r²SCAN, pulled the guest from the low sites in many directions, ran elastic bands between some of them, converged the saddles that mattered, and relaxed to both sides of each. The other methods were run only at the first site and r²SCAN's one or two highest tops, so they can miss their own highest. It's that atom's own barrier, with no field and no other defect. The charge is the whole cell's, and the barrier has no correction for its images. The film's strain energy is that of its atoms as they stand, with the guest taken away, over the untouched film. Its lasting change compares the last site with the first, each emptied and relaxed. Two of the film's atoms count as bonded up to 0.33 Å over their covalent radii's sum, unless both are Si, Ge, B or P and they share two or more N, O or C neighbours. A bond is listed as broken or made only if their distance also changes by over 0.5 Å, and a metal's contacts with metals, Si or Ge aren't listed.", "this_charge's_mean_energy_over_the_stablest_at_mid-gap_eV": {"r²SCAN": 0.42, "HSE06": 0.71}, "methods_spread_percent_of_r²SCAN's": 12, "methods_agree_on_the_cells'_order": true, "rates": {"about": "log₁₀ of the rate a second of such a move, from each method's mean barrier, with an assumed prefactor of 10¹³ a second, no field, and the film and the charge unchanged. An error of 0.2 eV is 1.5 powers of ten at 400 °C.", "100 °C": {"r²SCAN": -0.2, "r²SCAN+rVV10": -0.2, "PBEsol": 1.4, "HSE06": -0.2, "DD-PBE0": -0.2, "r²SCAN's_slowest_and_fastest_cells": [-2.9, 2.4]}, "400 °C": {"r²SCAN": 5.7, "r²SCAN+rVV10": 5.7, "PBEsol": 6.6, "HSE06": 5.7, "DD-PBE0": 5.7, "r²SCAN's_slowest_and_fastest_cells": [4.2, 7.1]}}, "by_cell": {"cell 1": {"search": "210 pulls and 13 bands met 52 sites and 15 converged saddles, in 4,507 force calls, of which the last 3,754 gained little or nothing.", "r²SCAN": {"lowest_site": {"film's_bonds_changed": "none", "neighbours_Å": "O 1.81, O 1.84, O 2.42", "guest's_Bader_charge_e": 0.82, "cell's_moment_μB": 0, "highest_filled_level": {"over_the_film's_valence_edge_eV": 1.55, "share_on_the_guest": 0.76}, "film's_strain_energy_eV": 0.52, "atoms_within_3.6_Å_of_the_guest_xyz": "O 0.66 0.73 -1.52; O -0.63 -0.44 1.67; O -1.16 1.99 0.75; O 2.59 0.66 0.88; O -2.96 -0.15 0.36; Nb -1.13 1.22 2.65; Nb 2.57 1.40 -1.09; O -1.49 -2.76 0.53; Nb -2.24 -1.60 1.73; O 1.36 -1.62 -2.51; O 1.74 -2.39 1.47; O 1.83 2.81 0.22; O -1.69 2.06 -2.07; O 0.87 1.67 2.89; Nb -0.06 1.74 -3.02; Nb 3.24 -1.25 0.82"}, "highest_top": {"distance_from_the_lowest_site_Å": 1.8, "film's_bonds_changed_since_then": "none", "neighbours_Å": "O 1.85, O 1.93, O 1.95, O 2.57", "guest's_Bader_charge_e": 0.83, "cell's_moment_μB": 0, "highest_filled_level": {"over_the_film's_valence_edge_eV": 1.18, "share_on_the_guest": 0.67}, "film's_strain_energy_eV": 0.7, "atoms_within_3.6_Å_of_the_guest_xyz": "O -1.69 0.21 0.71; O 1.60 1.07 0.12; O 0.29 -1.07 -1.60; O 2.17 -1.14 0.75; Nb 2.28 -0.42 -1.24; O 0.49 -0.12 2.84; O -1.02 -2.18 1.62; O 1.23 0.93 -2.47; Nb 2.13 0.68 1.91; Nb -2.73 1.16 -0.53; O -2.09 0.25 -2.17; Nb -1.53 -0.62 2.61; Nb -0.42 -0.10 -3.08; O -1.88 2.70 -0.82"}, "hops": [{"top_eV": 0.79, "neighbours_at_the_top_Å": "O 1.85, O 1.93, O 1.95, O 2.57", "next_site_eV": 0.08, "neighbours_there_Å": "O 1.88, O 1.95, O 2.07", "guest_moves_Å": 4.2, "film's_largest_move_Å": 0.1, "lesser_sites_passed": 1}, {"top_eV": 0.55, "neighbours_at_the_top_Å": "O 1.88, O 1.95, O 2.22, O 2.32", "next_site_eV": 0.38, "neighbours_there_Å": "O 1.97, O 1.99, O 2.06, O 2.11", "guest_moves_Å": 2.8, "film's_largest_move_Å": 0.3}, {"top_eV": 0.61, "neighbours_at_the_top_Å": "O 1.90, O 1.94, O 2.52, O 2.54", "next_site_eV": 0.35, "neighbours_there_Å": "O 1.91, O 1.96, O 1.98", "guest_moves_Å": 3.2, "film's_largest_move_Å": 0.3, "lesser_sites_passed": 2}, {"top_eV": 0.64, "neighbours_at_the_top_Å": "O 1.94, O 1.99, O 2.08, O 2.50", "next_site_eV": 0.44, "neighbours_there_Å": "O 1.86, O 1.96, O 2.03, O 2.51", "guest_moves_Å": 2.2, "film's_largest_move_Å": 0.3}], "film's_bonds_changed_at_the_end": "none", "lasting_change_in_the_film_eV": 0.0}}, "cell 2": {"search": "377 pulls and 23 bands met 96 sites and 38 converged saddles, in 12,279 force calls, of which the last 3,887 gained little or nothing. It had gone on from a lower site that was found after it first ended.", "r²SCAN": {"first_site": {"film's_bonds_changed": {"broken": {"Nb–O": 6}, "made": {"Nb–O": 7}}, "neighbours_Å": "O 1.87, O 1.91, O 2.00", "guest's_Bader_charge_e": 0.87, "cell's_moment_μB": 0, "highest_filled_level": {"over_the_film's_valence_edge_eV": 0.99, "share_on_the_guest": 0.7}, "film's_strain_energy_eV": 0.15, "atoms_within_3.6_Å_of_the_guest_xyz": "O 1.24 -0.43 -1.34; O -1.80 -0.26 0.57; O 0.83 1.40 1.17; Nb -2.21 -0.74 -1.26; O -1.78 1.07 -1.79; O 0.27 -0.83 2.66; O 2.11 -1.73 1.09; O -1.74 -2.59 -0.89; Nb 0.95 -0.64 -3.06; Nb 0.84 0.95 3.05; O 1.17 2.94 -1.05; O -2.52 2.15 0.79; O -1.03 -1.11 -3.06; Nb 0.65 -2.65 2.20"}, "highest_top": {"distance_from_the_lowest_site_Å": 3.6, "film's_bonds_changed_since_then": "none", "neighbours_Å": "O 1.91, O 1.93, O 2.12, O 2.19", "guest's_Bader_charge_e": 0.85, "cell's_moment_μB": 0, "highest_filled_level": {"over_the_film's_valence_edge_eV": 2.15, "share_on_the_guest": 0.65}, "film's_strain_energy_eV": 0.25, "atoms_within_3.6_Å_of_the_guest_xyz": "O 1.83 -0.51 -0.10; O -1.67 0.95 0.18; O 0.09 0.22 -2.10; O 0.27 0.67 2.07; O -1.16 -2.31 -0.71; Nb 2.11 -0.27 1.80; Nb -1.59 0.56 2.26; Nb 2.20 -0.26 -2.04; Nb -0.91 -1.52 -2.45; O -2.04 -1.20 1.90; O 1.29 -1.97 2.17; Nb -2.61 1.23 -1.41; O -0.04 3.22 -0.38; O 2.34 1.70 -1.61; O -2.59 -0.50 -2.03; O 0.92 -2.16 -2.52; O 2.86 1.55 1.52"}, "hops": [{"top_eV": 1.18, "neighbours_at_the_top_Å": "O 1.91, O 1.93, O 2.12, O 2.19", "next_site_eV": 0.89, "neighbours_there_Å": "O 1.99, O 2.11, O 2.12, O 2.22, O 2.22, O 2.42", "guest_moves_Å": 4.9, "film's_largest_move_Å": 0.4}, {"top_eV": 1.06, "neighbours_at_the_top_Å": "O 1.94, O 1.97, O 2.03, O 2.43", "next_site_eV": 0.47, "neighbours_there_Å": "O 1.93, O 2.00, O 2.02", "guest_moves_Å": 3.8, "film's_largest_move_Å": 0.3, "lesser_sites_passed": 1}, {"top_eV": 0.7, "neighbours_at_the_top_Å": "O 2.00, O 2.19, O 2.25, O 2.27, O 2.37, O 2.53", "next_site_eV": 0.5, "neighbours_there_Å": "O 1.83, O 1.91, O 2.04", "guest_moves_Å": 2.4, "film's_largest_move_Å": 0.3}, {"top_eV": 0.79, "neighbours_at_the_top_Å": "O 1.94, O 2.07, O 2.27, O 2.36", "next_site_eV": 0.46, "neighbours_there_Å": "O 1.86, O 1.88", "guest_moves_Å": 2.3, "film's_largest_move_Å": 0.2}, {"top_eV": 0.86, "neighbours_at_the_top_Å": "O 1.93, O 2.02, O 2.43", "next_site_eV": 0.65, "neighbours_there_Å": "O 1.86, O 1.87, O 2.21", "guest_moves_Å": 2.0, "film's_largest_move_Å": 0.6, "lesser_sites_passed": 3}], "film's_bonds_changed_at_the_end": {"broken": {"Nb–O": 1}, "made": {"Nb–O": 1}}, "lasting_change_in_the_film_eV": 0.01}}}, "run_times": ["further relaxations at one charge, in r²SCAN at the searches' cutoff, in our DFT code, 2 runs (106 atoms): 73 to 92 s each on one H200.", "a stretch of the search for hops, in r²SCAN at the searches' cutoff, in our DFT code, 2 runs (106 atoms): 581 to 652 s each on one H200.", "single points in r²SCAN, with the search for lower states, in our DFT code, 8 runs (105 to 106 atoms): 86 to 668 s each on 8 vCPUs (AMD EPYC, AMD EPYC 9755).", "single points in r²SCAN, then r²SCAN+rVV10, then PBEsol, with the search for lower states, in our DFT code, 6 runs (106 atoms): 156 to 263 s each on 8 vCPUs (AMD EPYC, AMD EPYC 9755).", "single points in HSE06, then DD-PBE0, with the search for lower states, in our DFT code, 3 runs (106 atoms): 20 to 45 s each on one H200.", "relaxations of the film with the guest taken out, in r²SCAN at the searches' cutoff, in our DFT code, 3 runs (105 atoms): 124 to 309 s each on 4 vCPUs (AMD EPYC, AMD EPYC 9755).", "a stretch of the search for hops, in r²SCAN at the searches' cutoff, in our DFT code (106 atoms): 687 s on one H100.", "bands that could complete a lower chain, in r²SCAN at the searches' cutoff, in our DFT code (106 atoms): 39 s on one H100.", "single points in HSE06, then DD-PBE0, with the search for lower states, in our DFT code, 3 runs (106 atoms): 19 to 47 s each on one H100."]}